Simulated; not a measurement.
{"material": "amorphous SiO₂/largely crystalline HfO₂ with an oxide layer of 75% Ga and 25% Ge", "family": "dipole layers between amorphous silica and largely crystalline hafnia", "design": {"dopant": "Ge", "codopant": "Ga", "share": 75}, "added_cations_1e14_per_cm2": {"Ga": 5.44, "Ge": 1.81}, "method": "Learned potentials made this structure. NEP89 quenched the two films, and PET-MAD relaxed them, and then, with every mass set to 25 u, melted the middle of the stack at 5000 K, held it at 3200 K for 4.5 ps, cooled it to 1400 K in 9 ps and then to 100 K, and relaxed it. r²SCAN at 500 eV (PAW, Γ point, dipole correction) then relaxed it for up to 12 steps, towards 0.12 eV/Å. Atoms tagged 0 stayed where the potentials put them, and those tagged 2 moved as one body. The undoped stacks' and crystalline oxides' values were calculated beforehand in the DFT code, with the same PAW files. A threshold shift is the vacuum step of a blank, which is the same stack with a layer of HfO₂, less this stack's.", "check_against_measurements": "This method missed its check: for six elements, differences between mean shifts were 0.32 V off, where 0.25 was allowed and predicting no change gives 0.44. That supports a large change's direction, and not its size. The other quantities are unchecked. No measured shift was compared for Ga. No measured shift was compared for Ge.", "limits": "There is no silicon channel, gate metal or fixed charge, and the layer was put at the interface by hand. The potentials have no explicit long-range electrostatics. PET-MAD's energies favour large dipoles more than r²SCAN's do, so it probably exaggerates differences between layers. The slab's free faces can set its gap. The melt's height is fixed by an assumed volume for each oxide, which the added thickness mostly repeats.", "note": "This is one small glass. Its step scatters from glass to glass by 0.6 to 1.2 V, depending on the layer, so only the mean of many is a prediction. A state's shares are as the DFT code divides it among the atoms, and another division would give other shares.", "zero_of_the_shifts": "The blank only adds HfO₂ to HfO₂, which should shift nothing, yet its vacuum step lies 0.26 ± 0.05 V from that of the stack with no layer, for an unknown cause. So the zero of these shifts is unsure by about that much, and those from the blank were mostly more negative than the measured ones.", "threshold_shift_of_all_cells_V": {"mean": 0.175, "standard_error": 0.072, "cells": 128, "mean_from_the_stack_with_no_layer": 0.44}, "r2SCAN": {"vacuum_step_hafnia_less_silica_eV": -2.56, "slab_gap_eV": 3.054, "highest_filled_state_shares": {"Si": 0.04, "O": 0.96, "Hf": 0.0, "Ga": 0.0, "Ge": 0.0}, "lowest_empty_state_shares": {"Si": 0.0, "O": 0.39, "Hf": 0.6, "Ga": 0.01, "Ge": 0.0}, "threshold_shift_V": 0.539, "largest_force_left_eV_per_angstrom": 0.107, "dopants": {"Ga": {"effective_coordination_number": 3.97, "oxygen_bond_angstrom": 1.86, "share_of_its_oxygens_on_Si": 0.35, "share_of_its_oxygens_on_Hf": 0.6}, "Ge": {"effective_coordination_number": 3.79, "oxygen_bond_angstrom": 1.755, "share_of_its_oxygens_on_Si": 0.62, "share_of_its_oxygens_on_Hf": 0.25}}, "Si_O_Si_bridges": 39, "oxygens_on_one_Si": 18, "O_O_bonds": 0}, "structure_from_the_learned_potentials": {"cell_angstrom": [10.5, 10.5, 29.0], "elements": "Si O O Si O O Si O O O O O O O O O O O Si Si O Si O O O O Si Si O O Si O O Si Si O Si O Si Si O O O O Si Si O O O O O O O Si Si O O O Si Si Si O O Si O O O Si O O O Si O Hf Hf O Hf O O O Hf O O Hf O O O O O O Hf Hf Hf O O O O Hf O Hf Hf O O Hf Hf O O Hf O Hf Hf O Hf O Hf O Hf O O O O O Hf O O Hf O O O Hf O O O O O O O O O O O Hf O Hf Ga Ga O O O Ga O Ga O O O O Ge Ga O O Ge O O Ga O", "tags": "110110010111001001101111011001000100010100000111100100100011011010001010111222122112212221121211222211121221122221121111221122121121211221221112111111111111111111111", "positions_angstrom": [[6.703, 10.004, 16.546], [3.355, 6.663, 9.959], [6.627, 9.704, 5.552], [0.649, 1.258, 10.961], [7.818, 4.612, 10.255], [6.718, 4.893, 7.746], [4.509, 2.993, 8.459], [5.875, 2.955, 9.33], [7.6, 8.615, 7.844], [2.732, 1.172, 13.244], [2.96, 3.764, 15.882], [6.54, 9.555, 10.11], [5.556, 5.339, 5.408], [1.045, 4.351, 6.069], [4.013, 9.859, 10.048], [8.348, 3.036, 8.409], [1.243, 9.675, 5.683], [5.593, 5.622, 10.849], [0.418, 4.634, 13.554], [0.204, 8.68, 6.459], [5.417, 0.234, 12.177], [5.25, 9.587, 11.074], [2.455, 9.24, 17.611], [9.081, 9.268, 9.954], [4.457, 6.346, 7.528], [7.745, 3.65, 15.482], [1.117, 6.398, 11.373], [7.862, 9.688, 6.629], [9.864, 2.401, 6.372], [1.096, 4.955, 10.509], [4.021, 10.445, 8.568], [7.293, 3.114, 5.961], [2.915, 6.08, 5.435], [0.918, 3.4, 10.014], [3.371, 5.82, 8.591], [4.822, 3.277, 6.879], [7.117, 3.914, 8.989], [0.875, 10.359, 10.178], [1.555, 5.878, 6.325], [7.169, 5.838, 11.08], [3.652, 4.265, 9.008], [3.831, 10.454, 5.448], [1.917, 5.953, 7.906], [3.85, 1.557, 8.658], [6.113, 4.17, 6.407], [1.234, 0.731, 13.72], [7.633, 7.187, 10.302], [7.074, 6.343, 17.203], [7.199, 0.68, 15.574], [1.891, 1.73, 6.301], [5.171, 9.845, 7.587], [1.934, 2.294, 10.743], [8.015, 0.734, 7.117], [0.844, 2.901, 6.806], [5.911, 7.364, 16.685], [9.223, 9.119, 5.951], [2.683, 10.059, 7.733], [0.941, 3.118, 8.419], [0.14, 8.999, 9.672], [7.685, 8.612, 9.502], [2.395, 0.167, 6.246], [0.193, 6.009, 12.681], [4.952, 8.181, 11.803], [8.362, 2.306, 6.938], [0.574, 7.621, 10.445], [4.749, 7.971, 5.529], [0.517, 7.113, 6.068], [4.431, 6.442, 5.914], [0.058, 4.837, 15.142], [0.293, 8.938, 8.066], [10.116, 2.448, 10.482], [5.069, 9.499, 5.988], [3.923, 9.239, 14.284], [6.161, 2.362, 19.438], [1.321, 9.036, 19.576], [3.596, 9.181, 21.772], [4.713, 7.433, 22.061], [6.078, 0.43, 23.533], [2.221, 0.357, 19.724], [3.594, 5.686, 21.772], [4.711, 0.432, 22.058], [1.988, 7.353, 15.749], [2.438, 6.976, 12.219], [7.377, 9.175, 23.162], [3.596, 2.184, 21.77], [10.192, 3.868, 19.995], [8.846, 5.679, 21.773], [6.122, 2.176, 21.575], [8.521, 0.426, 23.584], [1.774, 5.614, 17.608], [3.42, 7.41, 14.155], [2.128, 9.18, 23.166], [0.778, 5.49, 19.459], [3.272, 3.934, 23.585], [4.569, 6.902, 15.863], [2.383, 7.331, 19.463], [8.521, 3.924, 23.582], [4.711, 3.934, 22.058], [8.526, 7.428, 23.59], [7.373, 2.175, 23.159], [3.795, 0.497, 18.269], [7.507, 7.134, 19.637], [5.085, 3.965, 20.011], [2.126, 2.182, 23.161], [0.723, 9.11, 16.312], [0.83, 3.932, 23.534], [8.848, 9.175, 21.772], [3.243, 7.163, 17.574], [9.671, 5.588, 17.894], [9.965, 7.427, 22.064], [9.961, 3.927, 22.059], [0.877, 9.17, 21.581], [7.376, 5.676, 23.162], [10.038, 0.664, 19.788], [8.815, 7.526, 18.26], [3.277, 7.434, 23.592], [0.968, 2.182, 19.501], [6.909, 2.806, 13.145], [4.675, 1.937, 14.615], [5.005, 0.669, 19.85], [6.124, 9.174, 21.577], [6.084, 7.428, 23.535], [3.347, 3.807, 17.755], [4.768, 2.359, 17.93], [6.08, 3.93, 23.533], [2.125, 5.682, 23.164], [7.875, 1.924, 18.228], [0.872, 2.176, 21.577], [10.258, 0.422, 16.702], [8.561, 3.816, 17.374], [6.124, 5.677, 21.576], [10.333, 9.036, 18.263], [0.874, 5.676, 21.579], [2.178, 3.85, 19.453], [4.487, 6.053, 13.224], [3.272, 0.433, 23.583], [8.845, 2.175, 21.769], [10.357, 2.923, 17.671], [0.834, 7.427, 23.54], [0.83, 0.432, 23.534], [10.239, 7.266, 19.899], [6.115, 5.776, 19.247], [4.377, 5.472, 18.096], [9.962, 0.426, 22.059], [2.94, 2.925, 14.265], [0.498, 6.099, 16.287], [7.258, 4.211, 18.822], [5.231, 10.325, 17.119], [1.914, 4.099, 13.278], [0.775, 1.935, 16.472], [7.652, 5.617, 12.655], [6.519, 2.185, 14.815], [1.059, 2.019, 14.741], [1.086, 9.855, 14.52], [9.676, 3.642, 13.145], [6.595, 8.544, 15.821], [4.26, 6.574, 11.512], [9.062, 0.432, 18.198], [9.9, 7.62, 16.256], [5.175, 7.766, 18.135], [8.024, 4.066, 13.414], [0.251, 0.808, 12.472], [2.213, 1.818, 17.681], [4.372, 0.352, 13.616], [7.84, 9.597, 17.728]]}, "structure_after_r2SCAN": {"cell_angstrom": [10.5, 10.5, 29.0], "elements": "Si O O Si O O Si O O O O O O O O O O O Si Si O Si O O O O Si Si O O Si O O Si Si O Si O Si Si O O O O Si Si O O O O O O O Si Si O O O Si Si Si O O Si O O O Si O O O Si O Hf Hf O Hf O O O Hf O O Hf O O O O O O Hf Hf Hf O O O O Hf O Hf Hf O O Hf Hf O O Hf O Hf Hf O Hf O Hf O Hf O O O O O Hf O O Hf O O O Hf O O O O O O O O O O O Hf O Hf Ga Ga O O O Ga O Ga O O O O Ge Ga O O Ge O O Ga O", "tags": "110110010111001001101111011001000100010100000111100100100011011010001010111222122112212221121211222211121221122221121111221122121121211221221112111111111111111111111", "positions_angstrom": [[6.186, 10.099, 16.421], [3.29, 6.653, 9.985], [6.627, 9.704, 5.552], [0.492, 1.327, 10.896], [7.822, 4.63, 10.253], [6.718, 4.893, 7.746], [4.509, 2.993, 8.459], [5.87, 2.968, 9.343], [7.6, 8.615, 7.844], [2.393, 1.216, 13.114], [2.665, 3.968, 15.711], [6.469, 9.495, 10.179], [5.556, 5.339, 5.408], [1.045, 4.351, 6.069], [3.963, 9.835, 10.038], [8.348, 3.036, 8.409], [1.243, 9.675, 5.683], [5.623, 5.71, 10.732], [0.055, 4.634, 13.41], [0.204, 8.68, 6.459], [5.245, 0.23, 12.214], [5.156, 9.576, 11.106], [1.941, 9.389, 17.457], [9.0, 9.431, 9.904], [4.457, 6.346, 7.528], [7.358, 3.773, 15.336], [0.834, 6.442, 11.324], [7.862, 9.688, 6.629], [9.864, 2.401, 6.372], [0.963, 5.02, 10.44], [4.021, 10.445, 8.568], [7.293, 3.114, 5.961], [2.915, 6.08, 5.435], [0.819, 3.458, 9.987], [3.371, 5.82, 8.591], [4.822, 3.277, 6.879], [7.117, 3.914, 8.989], [0.812, 10.419, 10.157], [1.555, 5.878, 6.325], [7.192, 5.884, 11.04], [3.652, 4.265, 9.008], [3.831, 10.454, 5.448], [1.917, 5.953, 7.906], [3.85, 1.557, 8.658], [6.113, 4.17, 6.407], [0.9, 0.827, 13.613], [7.713, 7.227, 10.303], [6.582, 6.416, 17.044], [6.744, 0.762, 15.466], [1.891, 1.73, 6.301], [5.171, 9.845, 7.587], [1.797, 2.353, 10.759], [8.015, 0.734, 7.117], [0.844, 2.901, 6.806], [5.428, 7.439, 16.516], [9.223, 9.119, 5.951], [2.683, 10.059, 7.733], [0.941, 3.118, 8.419], [0.049, 9.076, 9.641], [7.655, 8.652, 9.499], [2.395, 0.167, 6.246], [-0.214, 5.969, 12.502], [4.806, 8.183, 11.863], [8.362, 2.306, 6.938], [0.35, 7.652, 10.363], [4.749, 7.971, 5.529], [0.517, 7.113, 6.068], [4.431, 6.442, 5.914], [-0.301, 4.905, 14.994], [0.293, 8.938, 8.066], [9.991, 2.533, 10.401], [5.069, 9.499, 5.988], [3.508, 9.303, 14.173], [5.603, 2.515, 19.282], [0.789, 9.19, 19.421], [2.995, 9.346, 21.603], [4.112, 7.597, 21.892], [5.477, 0.594, 23.364], [1.662, 0.525, 19.552], [2.993, 5.851, 21.604], [4.11, 0.596, 21.889], [1.548, 7.494, 15.57], [1.99, 7.137, 12.251], [6.776, 9.34, 22.993], [2.995, 2.348, 21.602], [9.606, 4.028, 19.828], [8.245, 5.843, 21.604], [5.521, 2.34, 21.406], [7.92, 0.59, 23.414], [1.258, 5.76, 17.438], [3.025, 7.47, 13.945], [1.527, 9.344, 22.996], [0.229, 5.632, 19.284], [2.671, 4.098, 23.416], [4.1, 6.949, 15.715], [1.847, 7.488, 19.29], [7.92, 4.089, 23.413], [4.109, 4.099, 21.89], [7.924, 7.592, 23.42], [6.772, 2.34, 22.99], [3.258, 0.655, 18.092], [6.978, 7.274, 19.473], [4.504, 4.1, 19.85], [1.524, 2.347, 22.992], [0.223, 9.238, 16.17], [0.228, 4.097, 23.366], [8.246, 9.34, 21.603], [2.746, 7.309, 17.401], [9.142, 5.718, 17.775], [9.364, 7.592, 21.895], [9.36, 4.092, 21.89], [0.275, 9.335, 21.412], [6.775, 5.841, 22.993], [9.468, 0.817, 19.624], [8.302, 7.66, 18.116], [2.676, 7.599, 23.422], [0.41, 2.336, 19.333], [6.564, 2.894, 13.02], [4.282, 2.013, 14.487], [4.426, 0.816, 19.695], [5.523, 9.338, 21.408], [5.483, 7.592, 23.366], [2.83, 3.958, 17.605], [4.238, 2.497, 17.773], [5.478, 4.095, 23.364], [1.524, 5.847, 22.996], [7.332, 2.075, 18.087], [0.271, 2.34, 21.408], [9.712, 0.554, 16.532], [8.041, 3.993, 17.273], [5.522, 5.842, 21.408], [9.821, 9.181, 18.101], [0.272, 5.841, 21.41], [1.599, 4.002, 19.299], [4.12, 5.99, 13.083], [2.67, 0.598, 23.414], [8.244, 2.339, 21.6], [9.813, 3.05, 17.523], [0.233, 7.591, 23.371], [0.229, 0.596, 23.365], [9.688, 7.427, 19.743], [5.577, 5.92, 19.107], [3.819, 5.63, 18.011], [9.36, 0.591, 21.89], [2.626, 3.026, 14.145], [0.078, 6.256, 16.044], [6.688, 4.34, 18.694], [4.715, 10.444, 16.979], [1.56, 4.138, 13.142], [0.218, 2.068, 16.306], [7.455, 5.676, 12.662], [6.107, 2.243, 14.644], [0.778, 2.11, 14.645], [0.689, 9.977, 14.431], [9.335, 3.587, 13.089], [6.11, 8.644, 15.688], [4.282, 6.551, 11.436], [8.51, 0.594, 18.022], [9.432, 7.716, 16.106], [4.698, 7.871, 17.962], [7.712, 4.1, 13.415], [-0.067, 0.89, 12.361], [1.674, 2.0, 17.511], [4.005, 0.392, 13.492], [7.316, 9.717, 17.612]]}, "run_times": ["melt and quench of 2 cells with the learned potential PET-MAD, 64 runs (165 atoms): 2,608 to 5,691 s each on 4 vCPUs (AMD EPYC, Intel Xeon).", "r²SCAN relaxation, 128 runs (165 atoms): 103 to 816 s each on 16 vCPUs (AMD EPYC, Intel Xeon).", "HSE06 single point, 4 runs (165 atoms): 396 to 759 s each on 16 vCPUs (AMD EPYC)."]}